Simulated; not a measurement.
{"formula": "Ta5W4Pt", "space_group": "P4/mmm", "property": "electric field gradients and quadrupole couplings", "method": {"name": "r²SCAN", "program": "dft", "known_error": "These runs use's own PAW data, which differ from the ground state's."}, "notes": ["The gradients are for atoms at rest. Vzz is the tensor's principal value of largest size. A coupling is the size of eQVzz/h, for the isotope's tabulated quadrupole moment Q (Stone, IAEA, INDC(NDS)-0833, 2021). A site's number counts its element's sites in the structure's order.", "Spin–orbit coupling is left out, which can move the gradients at and beside Ta, W and Pt. In our tests it moved some heavy elements' by next to nothing, and Bi's in Bi₂Se₃ by over half."], "structure": {"cell": {"a": 3.249, "c": 15.94}, "sites": [["Ta", "1a", 0, 0, 0], ["Ta", "2g", 0, 0, 0.2016], ["Ta", "2g", 0, 0, 0.3979], ["W", "2h", 0.5, 0.5, 0.1004], ["W", "2h", 0.5, 0.5, 0.3034], ["Pt", "1d", 0.5, 0.5, 0.5]], "relaxed_in": "r²SCAN", "starting_structure": "a calculated one from the Alexandria database"}, "values": {"sites": {"Ta1": {"Vzz_1e21_V_per_m2": 0.68, "asymmetry": 0.0, "isotope": "181Ta", "quadrupole_coupling_size_MHz": 52.2, "highest_NQR_line_MHz": 11.2}, "Ta2": {"Vzz_1e21_V_per_m2": -3.07, "asymmetry": 0.0, "isotope": "181Ta", "quadrupole_coupling_size_MHz": 235, "highest_NQR_line_MHz": 50.5}, "Ta3": {"Vzz_1e21_V_per_m2": 8.28, "asymmetry": 0.0, "isotope": "181Ta", "quadrupole_coupling_size_MHz": 635, "highest_NQR_line_MHz": 136}, "W1": {"Vzz_1e21_V_per_m2": -1.71, "asymmetry": 0.0}, "W2": {"Vzz_1e21_V_per_m2": 9.49, "asymmetry": 0.0}, "Pt": {"Vzz_1e21_V_per_m2": -17.2, "asymmetry": 0.0, "Vzz_axis": "along c (towards a neighbouring W)"}}}, "ground_state": {"method": "r²SCAN", "program": "dft", "energy_above_hull_meV_per_atom": 59, "magnetic_order": "none"}, "notes_on_the_results": {"notes": ["By Löwdin's projections in the DFT code, Pt's d orbitals hold 8.83 electrons, and dxy + dx²−y² − (dxz + dyz)/2 − dz² is +0.09, with z along the axis of Vzz. These counts move charge from anions to cations, so they compare only between sites with like neighbours, and to about 0.03 electron. A positive imbalance makes Vzz more positive, but uneven p orbitals, which aren't counted, often outweigh it.", "The gradient at Pt is what is left of large parts that cancel.", "At Ta1, Ta2, Ta3, W1 and W2, a coarser mesh of k-points may change the gradient by up to a quarter, or by 0.04 × 10²¹ V/m² where it is small.", "We haven't compared a gradient at W1, W2 and Pt with measurement, so the known error doesn't cover it."]}, "run_times": {"this_property": ["r²SCAN single point with electric field gradients (10 atoms, 2,352 k-points): 2.1 min on 4 vCPUs (Intel Xeon).", "r²SCAN single point with electric field gradients on a coarser k-mesh as a check (10 atoms, 1,176 k-points): 94 s on 4 vCPUs (Intel Xeon).", "r²SCAN single point (10 atoms, 512 k-points): 21 s on 4 vCPUs (AMD EPYC).", "Together these used 16 vCPU-minutes."]}}